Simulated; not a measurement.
{"formula": "CaCo4Si6", "space_group": "I-42m", "property": "plasma frequency and Fermi velocity", "method": {"name": "r²SCAN", "program": "The DFT code and BoltzTraP2 26.3.1", "known_error": "In our tests on 28 metals, its plasma frequencies missed the measured ones by 13% in the median and were mostly too high, most of all in the magnets Fe and FeSn, at 1.7 and 2.6 times the measured."}, "notes": ["BoltzTraP2 interpolated the bands from 126 irreducible k-points. The sums over the Fermi surface are at 300 K, without spin–orbit coupling. The plasma frequency is Drude's, unscreened. All electrons are taken to have one mean free path λ, which isn't calculated. Correlations that make electrons heavier are left out.", "The remaining notes are on the crystal's structure and ground state.", "r²SCAN puts the magnetic metals Cr, Fe and Co too low in energy beside many of their compounds, so one that has been made can seem unstable, most of all where that element is among its competing phases."], "values": {"plasma_frequency_eV": 2.71, "rms_fermi_velocity_1e5_m_per_s": 3.53, "resistivity_times_mean_free_path_1e-16_ohm_m2": 26.4, "lowest_plasma_frequency_eV": 1.72, "highest_plasma_frequency_eV": 3.09, "resistivity_times_mean_free_path_along_best_axis_1e-16_ohm_m2": 21.0, "resistivity_times_mean_free_path_along_worst_axis_1e-16_ohm_m2": 54.6}, "structure": {"cell": {"a": 6.018, "c": 8.237}, "sites": [["Ca", "2a", 0, 0, 0], ["Co", "8i", 0.1705, 0.1705, 0.4122], ["Si", "4c", 0, 0.5, 0], ["Si", "8i", 0.1814, 0.1814, 0.6948]], "relaxed_in": "r²SCAN", "starting_structure": "a calculated one from the Open Quantum Materials Database"}, "ground_state": {"method": "r²SCAN", "program": "dft", "energy_above_hull_meV_per_atom": 92, "magnetic_order": "none"}, "notes_on_the_results": {"notes": ["The plasma frequency is 3.09 eV in the ab plane and 1.72 along c, with a root mean square of 2.71. On their own k-mesh, these sums have 0.31 states per eV and atom at the Fermi level.", "The resistivity times λ is 21.0 × 10⁻¹⁶ Ω m² in the ab plane and 54.6 along c, with a harmonic mean of 26.4."]}, "run_times": {"this_property": ["r²SCAN single point with band energies (11 atoms, 7×7×7 k-mesh, bands at 59 k-points): 17 s on 4 vCPUs (AMD EPYC).", "r²SCAN single point with band energies, 2 runs (11 atoms, 7×7×7 k-mesh): 11 s (bands at 126 k-points) and 22 s (bands at 320 k-points) on 16 vCPUs (AMD EPYC).", "BoltzTraP2, band interpolation and Boltzmann transport, 2 runs (11 atoms, 4 bands): 3 s (59 irreducible k-points) and 3 s (126 irreducible k-points) on 4 vCPUs (AMD EPYC).", "Together these used 10 vCPU-minutes."]}}